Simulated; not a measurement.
{"formula": "PuNi5", "space_group": "P6/mmm", "property": "phonon spectrum", "method": {"name": "harmonic phonons by finite displacements in r²SCAN", "program": "The DFT code for the forces and phonopy 4.13 for the interpolation, with our own scripts for the force constants and sums", "known_error": "Our tests against measurement had no spectrum whose electrons changed their state."}, "notes": ["The vibrations are calculated without spin–orbit coupling, which can shift them with such heavy atoms.", "We haven't tested the vibrations of any compound of Np, Pu, Am or Cm against measurement.", "The remaining notes are on the crystal's structure and ground state.", "A partly filled 5f shell has several states in r²SCAN, and a calculation can end in one that is up to 0.1 eV per atom above the lowest, with another gap and another ranking of the magnetic orders. In our tests, r²SCAN's volumes for metals with moments on plutonium ran from 6% too small to 10% too large.", "The ground state's moments on plutonium are the spins alone, without the orbital moments that spin–orbit coupling brings. The real moments on plutonium, and their order, may be quite different, and in many such metals they vanish.", "DFT can miss strong correlation in the 5f bands of plutonium, so the real states at the Fermi level may be quite different.", "r²SCAN can give a metal moments that are too large, or that the real one lacks, and can choose the wrong order."], "caution": "Some of these results are doubtful; see the notes after them.", "structure": {"cell": {"a": 4.858, "c": 3.911}, "sites": [["Pu", "1a", 0, 0, 0], ["Ni", "2c", "1/3", "2/3", 0], ["Ni", "3g", 0.5, 0, 0.5]], "relaxed_in": "r²SCAN", "starting_structure": "a measured one from the Crystallography Open Database"}, "values": {"has_imaginary_modes": null, "highest_frequency_cm-1": null, "mean_frequency_cm-1": null, "zero_point_energy_meV_per_atom": null, "vibrational_entropy_J_per_K_mol_atoms": null, "isochoric_heat_capacity_J_per_K_mol_atoms": null}, "ground_state": {"method": "r²SCAN", "program": "dft", "energy_above_hull_meV_per_atom": 0, "magnetic_order": "ferrimagnetic"}, "notes_on_the_results": {"notes": ["The spectrum isn't settled, since shifts of the atoms by about 0.003 Å changed the energy or the moments by more than harmonic forces allow.", "So the following numbers, which the forces give all the same, don't count as values. They may be far off, and show neither that the crystal is stable nor that it would distort. They were found by frozen waves at 12 distinct wavevectors, interpolated by phonopy from a superlattice that is at least 15 Å across. The lowest mode is 412i cm⁻¹ at Γ.", "At Γ the optical modes are at 412i, 70, 117, 117 (×2), 169 (×2), 177 (×2), 220 (×2), 253 (×2), 317 and 321 cm⁻¹. The whole spectrum's top is 330 cm⁻¹.", "On the zone's boundary, where a wave doubles the cell, the lowest mode at each point is 150i cm⁻¹ at M, 44 cm⁻¹ at A and 57 cm⁻¹ at L.", "With every imaginary mode, which is 4.0% of all, taken as a real one of the same size, the sums over the zone give a mean frequency of 172 cm⁻¹, a zero-point energy of 32.0 meV per atom, and at 298 K an entropy of 33.4 and a heat capacity of 23.3 J/(K·mol of atoms)."]}, "run_times": {"this_property": ["r²SCAN single point (6 atoms, 2,304 k-points, spin-polarised): 3.1 min on 4 vCPUs (Intel Xeon).", "r²SCAN single point, 13 runs (spin-polarised): from 10 min (6 atoms, 2,304 k-points) to 63 min (12 atoms, 1,152 k-points) on 16 vCPUs, summing to 7.0 h.", "r²SCAN single point, 30 runs (spin-polarised): from 12 min (6 atoms, 2,304 k-points) to 2.5 h (24 atoms, 576 k-points) on 32 vCPUs, summing to 36 h.", "r²SCAN single point, with its SCF unconverged, 23 runs (24 atoms, 576 k-points, spin-polarised): 38 min to 1.7 h each on 32 vCPUs, summing to 25 h.", "r²SCAN single point, with its SCF unconverged, 2 runs (12 atoms, 1,152 k-points, spin-polarised): 41 to 44 min each on 16 vCPUs (Intel Xeon).", "phonopy, phonon spectrum and thermal properties from given force constants (6 atoms): 3 s on 4 vCPUs (AMD EPYC).", "Together these used 2085 vCPU-hours."]}}